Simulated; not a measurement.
{"formula": "Cs2RbSmF6", "space_group": "P2_1/c", "property": "relaxed structure and formation energy", "method": {"name": "r²SCAN", "program": "our DFT code", "known_error": "On compounds of trivalent lanthanides with 4f in the core in our tests, it missed measured volumes by 1.5% and five formation enthalpies by 0.1 eV per atom on average. Its competing phases and elements may have used any of our builds. Put on one zero, their energies agreed within 0.13 meV per atom in nine of ten, but about one magnetic run in fifty ended in another state."}, "notes": ["A learned potential took the relaxation's first steps, and DFT finished it. No distortion of lower symmetry was looked for, except any that an order of spins or orbitals brings, so the crystal may be unstable against one.", "The hull is built from a list of measured and predicted phases of these elements, in the same method. Most of those were relaxed by a learned potential and then loosely by DFT, which in a few left the potential's cell as it was.", "A label such as F1 counts that element's sites, in the structure's order.", "The formation energy is relative to bcc Cs, bcc Rb, rhombohedral Sm and F₂ molecules.", "Sm is calculated as trivalent, with its 4f electrons held in the core, so their moment and levels are left out. Its PAW file is pslibrary's, regenerated with an added f projector that was set by agreement with VASP.", "Holding 4f in the core leaves false steps in formation energy from one lanthanide to the next. The energy above the hull mostly cancels these steps. A frozen 4f shell overstates the lanthanides' contraction. In our r²SCAN tests against measured cells, insulators' volumes were typically 2% too large with Pr or Nd and 1 to 2% too small with Dy to Tm, against 0.5% too large with Y, La or Lu. Sm's empty 4f level may really lie below the conduction band, and narrow the gap.", "The gap in r²SCAN is usually too narrow, unless a real 4f level lies inside it."], "structure": {"cell": {"a": 6.847, "b": 6.947, "c": 11.866, "beta": 125.23}, "sites": [["Cs", "4e", 0.2396, 0.0361, 0.7492], ["Rb", "2a", 0, 0, 0], ["Sm", "2d", 0.5, 0, 0.5], ["F", "4e", 0.2018, 0.1882, 0.4625], ["F", "4e", 0.2673, 0.7411, 0.4519], ["F", "4e", 0.3567, 0.0308, 0.2767]], "relaxed_in": "r²SCAN", "before_relaxation": {"source": "a calculated one from the Alexandria database", "space_group": "P2_1/c", "cell": {"a": 6.932, "b": 7.042, "c": 12.022, "beta": 125.18}, "sites": [["Cs", "4e", 0.2397, 0.0363, 0.7491], ["Rb", "2a", 0, 0, 0], ["Sm", "2d", 0.5, 0, 0.5], ["F", "4e", 0.2013, 0.1852, 0.4622], ["F", "4e", 0.2688, 0.741, 0.4495], ["F", "4e", 0.3615, 0.0346, 0.2786]]}}, "values": {"formation_energy_eV_per_atom": -3.537, "energy_above_hull_meV_per_atom": 8, "band_gap_eV": 7.17, "gap_is_direct": true, "least_direct_gap_eV": 7.17, "density_g_per_cm3": 4.43, "volume_Å3_per_atom": 23.05, "magnetic_order_without_4f_moments": "none", "dimensions_of_bonding": 3, "is_polar": false, "nearest_neighbours_Å": {"Sm–F": 2.24, "Rb–F": 2.74, "Cs–F": 2.99}, "neighbours": {"Cs": "8 F at 2.99 to 3.49 Å [2 more F at 3.94 to 3.99 Å]", "Rb": "6 F (2 at 2.74, 2 at 2.75 and 2 at 2.77 Å) [RbF₆ octahedron, angles 87 to 93°]", "Sm": "6 F (4 at 2.24 and 2 at 2.25 Å) [SmF₆ octahedron]", "F1": "1 Sm at 2.24 Å, 1 Rb at 2.74 Å and 3 Cs (1 at 3.02, 1 at 3.30 and 1 at 3.43 Å)", "F2": "1 Sm at 2.25 Å, 1 Rb at 2.77 Å and 3 Cs (1 at 3.00, 1 at 3.25 and 1 at 3.49 Å)", "F3": "1 Sm at 2.24 Å, 1 Rb at 2.75 Å and 2 Cs at 2.99 and 3.08 Å"}, "lowest_mixture_of_other_formulas": [{"formula": "Cs2SmF5", "space_group": "Pnma", "share_of_atoms": 0.4, "formation_energy_eV_per_atom": -3.711, "structure_is_from": "Alexandria"}, {"formula": "Rb2SmF5", "space_group": "Pnma", "share_of_atoms": 0.4, "formation_energy_eV_per_atom": -3.723, "structure_is_from": "Alexandria"}, {"formula": "CsF", "space_group": "Fm-3m", "share_of_atoms": 0.2, "formation_energy_eV_per_atom": -2.856, "structure_is_from": "the Materials Project"}], "energy_above_that_mixture_meV_per_atom": 8}, "notes_on_the_results": {"notes": ["Another structure of this formula, one built by analogy with a form of Cs₂RbYF₆, in space group Fm-3m, lies 20 meV per atom above the crystal.", "No moments survive from a start with parallel spins.", "The band gap is direct, at Γ."]}, "run_times": {"relaxation_and_ground_state": ["The learned potential PET-OMat, first guess at the structure, which DFT may not use (20 atoms): 11 s on 4 vCPUs (AMD EPYC).", "Our DFT code, r²SCAN single point (20 atoms, 24 k-points, spin-polarised): 40 s on 4 vCPUs (Intel Xeon).", "Our DFT code, r²SCAN single point (20 atoms, 96 k-points): 16 s on 16 vCPUs (Intel Xeon).", "Our DFT code, r²SCAN relaxation (20 atoms, 24 k-points, 5 steps): 17 s on 16 vCPUs (Intel Xeon).", "Our DFT code, r²SCAN single point with band energies, 2 runs (20 atoms, 24 k-points): 16 s (bands at 69 k-points) and 16 s (bands at 21 k-points) on 16 vCPUs (Intel Xeon).", "Together these used 21 vCPU-minutes."]}}